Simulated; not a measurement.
{"formula": "Cu2HgSiS4", "space_group": "Pmn2_1", "property": "barrier to an ion's migration", "of": {"ion": "Cu", "charge": 1, "mechanism": "vacancy", "path": "the easiest that leads in all three directions"}, "method": {"name": "r²SCAN in a supercell, on paths from nudged elastic bands in the learned potential PET-MAD", "program": "The DFT code, with UPET 0.3.1 and ASE 3.30 for the paths"}, "notes": ["The barrier is the least energy, above the lowest form of one isolated vacancy, at which the hops that were found join into one network in three directions. The energy to make the vacancy, its binding to other defects, and zero-point motion are left out.", "The supercell has 64 atoms and repeats every 11.8 Å, with the crystal's lattice held. The vacancy is made by removing Cu⁺, against a uniform background charge, so no polaron goes with it.", "The potential's own figures, the neighbours at the saddle and the size corrections come from structures that the learned potential PET-MAD relaxed and DFT didn't. The potential was trained on r²SCAN, and has no notion of charge.", "Each energy has its own size correction, for the strain between the defect and its periodic copies, which the potential finds in a cell of 256 atoms.", "The search follows a limited number of forms and hops, and can miss a lower path.", "Fixed settings of the search for hops, unless a run says otherwise: BFGS relaxes the defect's forms to 0.015 eV/Å or for 150 steps, whichever comes first. Each hop is first relaxed halfway along, in up to 5 of the roomiest ways past the atoms in between. Only hops that may bear on a barrier, and a few more, get a band, by one of those ways. Another way gets one only if its middle lies below that band's top, so a lower way can be missed. A band starts with 5 to 9 images between its ends, and has springs of 1 eV/Å² and the improved tangent. FIRE moves it to 0.3 eV/Å or for 25 steps, and then, with its top image climbing and looser limits for the others, to 0.04 eV/Å or for 80 steps. A band that passes a resting place is split there. A top image that hasn't settled is then moved on its own, by BFGS. A hop is given up if its ends relax to other places, if over 0.12 eV/Å is left on its top image, or if an atom jumps over 2.2 Å between images. In a larger cell BFGS relaxes each form and saddle to 0.01 eV/Å or for 110 steps, with a saddle kept from moving along its band. Any band still running 120 minutes into the search is stopped, and so is any relaxation at 180 minutes.", "Fixed settings of DFT's correction of a hop: it takes up to 10 quasi-Newton steps, which start from the potential's force constants and move no atom over 0.2 Å. They end once the next is predicted to change the energy by under 0.02 eV, or 0.06 after the last that is allowed, and that change is added. A saddle whose first forces reach 0.15 eV/Å (rms) is also tested by a step off it, if any step is left.", "The values leave out spin–orbit coupling.", "The remaining notes are on the crystal's structure and ground state.", "r²SCAN puts Cu's and Ag's filled d levels too high, so such a compound's gap is typically 0.6 to 1.1 eV too narrow, and can close."], "caution": "Some of these results are doubtful; see the notes after them.", "values": {"barrier_in_all_three_directions_eV": 0.93, "hops_calculated_in_DFT": [{"between": "two Cu sites", "length_Å": 3.85, "saddle_above_the_lowest_form_eV": 0.76}, {"between": "two Cu sites", "length_Å": 3.82, "direction": "along a", "saddle_above_the_lowest_form_eV": 0.9}, {"between": "two Cu sites", "length_Å": 5.25, "saddle_above_the_lowest_form_eV": 0.93}, {"between": "two Cu sites", "length_Å": 3.79, "direction": "along a", "saddle_above_the_lowest_form_eV": 0.95}], "neighbours_of_the_moving_ion": {"at_the_limiting_saddle": "3 S at 2.16 to 2.52 Å and 1 Hg at 2.65 Å", "nearest_other_atom_there": "Si at 2.72 Å", "nearest_S_there_had_they_not_moved": "2.02 to 2.60 Å", "nearest_S_when_it_is_on_its_lattice_site": "4 at 2.30 Å"}, "size_correction_in_the_barrier_eV": -0.03, "by_the_learned_potential_alone": {"barrier_in_all_three_directions_eV": 0.97, "energies_along_the_limiting_hop_without_size_correction_eV": [0.0, 0.21, 0.7, 1.0, 1.0, 0.97, 0.88, 0.9, 0.65, 0.18, 0.0], "limiting_hop_bows_by_Å": 0.8}}, "structure": {"cell": {"a": 7.609, "b": 6.447, "c": 6.266}, "sites": [["Cu", "4b", 0.2489, 0.1734, 0], ["Hg", "2a", 0, 0.3478, 0.4948], ["Si", "2a", 0, 0.6813, 0.0055], ["S", "2a", 0, 0.3576, 0.0893], ["S", "2a", 0, 0.7116, 0.6647], ["S", "4b", 0.2228, 0.8407, 0.1362]], "relaxed_in": "r²SCAN", "starting_structure": "a calculated one from the Materials Project"}, "ground_state": {"method": "r²SCAN", "program": "dft", "energy_above_hull_meV_per_atom": 0, "magnetic_order": "none"}, "notes_on_the_results": {"notes": ["For the lowest vacancy, the limiting saddle and the other saddles, DFT's energy is that of a structure which the potential relaxed and DFT didn't, since DFT's forces on it were already small.", "On the potential's vacancy and saddle, r²SCAN found forces of 0.05 eV/Å (rms), for which the change from relaxing, under 0.02 eV, was only estimated.", "Of 7 candidate hops, the potential has a finished band for each. With no correction for the cell's size, it has the limiting hop's top at 1.00 eV. The lowest hops that this calculation left to the potential are one of 5.41 Å, with its top at 1.37 eV; another of 5.41 Å, at 1.39 eV; one of 6.27 Å along c, at 1.64 eV.", "The limiting hop has another hump, at 0.90 eV in the potential, which DFT didn't calculate, so the barrier may be higher.", "The easiest path, which crosses the crystal along c, takes 0.76 eV, by a calculation that rests partly on structures which only the potential relaxed.", "In the supercell the potential has 0.77 eV for the saddle that limits its own easiest path, and on the same structures, with no atom moved, a second potential, PET-OMat, has 0.78 eV."]}, "run_times": {"this_property": ["The learned potential PET-MAD, relaxations and nudged elastic bands for a vacancy's hops, then single points of the smaller cell in PET-OMat (63 atoms, at least 7 paths, minima and saddles relaxed again with 255 atoms): 4.3 min on 16 vCPUs (AMD EPYC).", "The learned potential PET-MAD, finite-difference Hessian to precondition DFT's steps, 5 runs (63 atoms): 37 to 45 s each on 4 vCPUs (AMD EPYC), summing to 3.5 min.", "r²SCAN single point, 5 runs (63 atoms, 4 k-points, charged cell): 12 to 16 s each on 16 vCPUs (AMD EPYC), summing to 69 s.", "Together these used 1.7 vCPU-hours."]}}